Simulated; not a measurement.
{"series": "CCHCHCHCCH2CH2CO* → CCHCHCHCCHCH2CO* + H*, on the clean faces of conductors", "what_changes": "the face", "about": "These values are gathered from the members' own records, and the series may have further members that aren't given here. A pair of members is compared in the methods that have both. The methods disagree on it if two put it in opposite orders, each by more than any stated margin, and it's otherwise too close to tell if one is within that margin. Signs are counted likewise. A percentage is null where the mean size is within the margin. Agreement between methods doesn't show that they're right.", "quantities": [{"quantity": "the reaction's energy, in eV", "methods_and_checks": ["Plane-wave PAW DFT. rev-vdW-DF2 made the structures and vibrations, from starts that learned potentials proposed, and r²SCAN+rVV10, optB88-vdW and RPBE are single points on those structures. optB88-vdW is close kin to rev-vdW-DF2, so their agreement shows little, and RPBE has no dispersion, so it binds large fragments too weakly. A star marks what is adsorbed. Each fragment is alone in its cell on a clean face, where a film that grows is crowded and rough. Energies are electronic, with no zero-point energy unless they say so. Against 9 binding energies of H, O and small molecules on Ru, Rh and Ir, derived from measurements, the mean absolute error was 0.33 eV (29% of the mean size) in rev-vdW-DF2, 0.49 (43%) in r²SCAN+rVV10, 0.33 (29%) in optB88-vdW and 0.29 (25%) in RPBE. In rev-vdW-DF2, all of them were too strong. RPBE's error is mostly that of NH₃ and two alkanes, which it binds too weakly or not at all. In rev-vdW-DF2, 7 differences between them of over 0.2 eV (0.61 on average) were 25% off, and 100% had the right sign. So rev-vdW-DF2 missed our pass mark (0.2 eV and 25%, with differences under 50% off and 85% right in sign). Trends between faces are barely tested. No measured case had a halogen, a precursor or a large ligand, or was on Mo or a compound."], "members": [{"member": "Rh(111)", "rev-vdW-DF2": -0.09, "r²SCAN+rVV10": -0.17, "optB88-vdW": 0.02, "RPBE": 0.14}, {"member": "Rh(211)", "rev-vdW-DF2": -0.44, "r²SCAN+rVV10": -0.51, "optB88-vdW": -0.37, "RPBE": 0.0}], "agreement": {"margin": 0.05, "all methods but RPBE": {"on_each_member's_sign": {"agree": 1, "disagree": 0, "too_close_to_tell": 1}, "on_each_pair's_order": {"agree": 1, "disagree": 0}}, "all methods": {"on_each_member's_sign": {"agree": 0, "disagree": 1, "too_close_to_tell": 1}, "on_each_pair's_order": {"agree": 1, "disagree": 0}}, "r²SCAN+rVV10 against rev-vdW-DF2": {"on_each_member's_sign": {"agree": 2, "disagree": 0}, "on_each_pair's_order": {"agree": 1, "disagree": 0}, "mean_difference": -0.075, "mean_absolute_difference_as_percent_of_the_mean_size": 28.3, "mean_absolute_difference_in_changes_between_members_as_percent_of_their_mean_size": 2.9}, "optB88-vdW against rev-vdW-DF2": {"on_each_member's_sign": {"agree": 1, "disagree": 0, "too_close_to_tell": 1}, "on_each_pair's_order": {"agree": 1, "disagree": 0}, "mean_difference": 0.09, "mean_absolute_difference_as_percent_of_the_mean_size": 34.0, "mean_absolute_difference_in_changes_between_members_as_percent_of_their_mean_size": 11.4}, "RPBE against rev-vdW-DF2": {"on_each_member's_sign": {"agree": 0, "disagree": 1, "too_close_to_tell": 1}, "on_each_pair's_order": {"agree": 1, "disagree": 0}, "mean_difference": 0.335, "mean_absolute_difference_as_percent_of_the_mean_size": 126.4, "mean_absolute_difference_in_changes_between_members_as_percent_of_their_mean_size": 60.0}}}, {"quantity": "the barrier, as the rise from the reactants to the highest of them, the top and the products, in eV", "methods_and_checks": ["Plane-wave PAW DFT. rev-vdW-DF2 made the structures and vibrations, from starts that learned potentials proposed, and r²SCAN+rVV10, optB88-vdW and RPBE are single points on those structures. optB88-vdW is close kin to rev-vdW-DF2, so their agreement shows little, and RPBE has no dispersion, so it binds large fragments too weakly. A star marks what is adsorbed. Each fragment is alone in its cell on a clean face, where a film that grows is crowded and rough. Energies are electronic, with no zero-point energy unless they say so. Against 15 barriers of small molecules on Ru, Rh, Ir and NiAl, derived from measurements (three are those of functionals that match molecular beams, one of them RPBE), the mean absolute error was 0.41 eV (46% of the mean size) in rev-vdW-DF2, 0.50 (55%) in r²SCAN+rVV10, 0.35 (39%) in optB88-vdW and 0.16 (18%) in RPBE. On average rev-vdW-DF2 put the 7 from the gas 0.56 eV (77%) too low, the 5 splittings on the surface 0.29 eV (31%) too low and the 3 recombinations 0.28 eV (22%) too high. In rev-vdW-DF2, 29 differences between them of over 0.2 eV (0.87 on average) were 58% off, and 86% had the right sign. So rev-vdW-DF2 missed our pass mark (0.2 eV and 25%, with differences under 50% off and 85% right in sign). RPBE met it. Trends between faces are barely tested. No measured case had a halogen, a precursor or a large ligand, or was on Mo or a silicide."], "members": [{"member": "Rh(111)", "rev-vdW-DF2": 0.67, "r²SCAN+rVV10": 0.64, "optB88-vdW": 0.79, "RPBE": 0.88}, {"member": "Rh(211)", "rev-vdW-DF2": 0.43, "r²SCAN+rVV10": 0.38, "optB88-vdW": 0.56, "RPBE": 0.88}], "agreement": {"margin": 0.05, "all methods but RPBE": {"on_each_member's_sign": {"agree": 2, "disagree": 0}, "on_each_pair's_order": {"agree": 1, "disagree": 0}}, "all methods": {"on_each_member's_sign": {"agree": 2, "disagree": 0}, "on_each_pair's_order": {"agree": 0, "disagree": 0, "too_close_to_tell": 1}}, "r²SCAN+rVV10 against rev-vdW-DF2": {"on_each_member's_sign": {"agree": 2, "disagree": 0}, "on_each_pair's_order": {"agree": 1, "disagree": 0}, "mean_difference": -0.04, "mean_absolute_difference_as_percent_of_the_mean_size": 7.3, "mean_absolute_difference_in_changes_between_members_as_percent_of_their_mean_size": 8.3}, "optB88-vdW against rev-vdW-DF2": {"on_each_member's_sign": {"agree": 2, "disagree": 0}, "on_each_pair's_order": {"agree": 1, "disagree": 0}, "mean_difference": 0.125, "mean_absolute_difference_as_percent_of_the_mean_size": 22.7, "mean_absolute_difference_in_changes_between_members_as_percent_of_their_mean_size": 4.2}, "RPBE against rev-vdW-DF2": {"on_each_member's_sign": {"agree": 2, "disagree": 0}, "on_each_pair's_order": {"agree": 0, "disagree": 0, "too_close_to_tell": 1}, "mean_difference": 0.33, "mean_absolute_difference_as_percent_of_the_mean_size": 60.0, "mean_absolute_difference_in_changes_between_members_as_percent_of_their_mean_size": 100.0}}}]}